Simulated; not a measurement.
{"formula": "Nd3BeCrS7", "space_group": "P6_3", "property": "electronic permittivity and Born charges", "method": {"name": "HSE06 perturbation theory, with the ions held, on the structure from r²SCAN, in its magnetic order", "program": "our DFT code", "known_error": "In our tests of HSE06 on 15 magnetic insulators, beside four in which it gave no value or didn't finish, the electronic permittivity was typically 6% from the measured one, and no crystal's mean error was much over 10%, except in two compounds of Eu, whose values were 20 and 51% too high, but no tested crystal had 4f in the core."}, "notes": ["The indices and the reflectance, at normal incidence, hold well below the gap and above the vibrations, and the polarisability is by Clausius and Mossotti's relation. A single permittivity is a mean over directions, and the single index and the reflectance follow from the mean electronic permittivity. The principal indices are listed lowest first, and the birefringence is their spread.", "Tensors have x along a and y in the plane of a and b, and a Born tensor is that of the atom at its site's listed position, with a row for each direction of the field. An element's sites are numbered in the structure's order.", "The structure's stability wasn't tested in HSE06.", "The remaining notes are on the crystal's structure and ground state.", "Nd is calculated as trivalent, with its 4f electrons held in the core, so their moment and levels are left out. Its PAW file is pslibrary's, regenerated with an added f projector that was set by agreement with VASP.", "r²SCAN can choose the wrong magnetic order, or give one to a crystal that really has none."], "caution": "Some of these results are doubtful; see the notes after them.", "structure": {"cell": {"a": 9.897, "c": 6.065}, "sites": [["Nd", "6c", 0.1518, 0.3926, 0], ["Be", "2b", "1/3", "2/3", 0.4134], ["Cr", "2a", 0, 0, 0.3169], ["S", "2b", "1/3", "2/3", 0.76], ["S", "6c", 0.0873, 0.22, 0.5725], ["S", "6c", 0.1056, 0.5823, 0.2858]], "relaxed_in": "r²SCAN", "starting_structure": "a calculated one from the Materials Project"}, "values": {"electronic_permittivity": 6.6, "refractive_index": 2.57, "principal_refractive_indices": [2.547, 2.547, 2.615], "birefringence": 0.068, "reflectance_below_the_gap": 0.193, "electronic_polarisability_Å3_per_formula_unit": 40.0, "electronic_permittivity_tensor": [[6.49, 0, 0], [0, 6.49, 0], [0, 0, 6.84]], "born_charges_e": [{"site": "Nd", "mean": 4.09, "tensor": [[3.65, -0.19, 0.25], [-0.12, 4.99, 0.61], [0.3, 0.25, 3.64]]}, {"site": "Be", "mean": 1.7, "tensor": [[1.5, 0.02, 0], [-0.02, 1.5, 0], [0, 0, 2.1]]}, {"site": "Cr", "mean": 2.22, "tensor": [[1.45, -0.01, 0], [0.01, 1.45, 0], [0, 0, 3.77]]}, {"site": "S1", "mean": -2.35, "tensor": [[-2.26, 0.03, 0], [-0.03, -2.26, 0], [0, 0, -2.54]]}, {"site": "S2", "mean": -2.18, "tensor": [[-1.86, 0.03, 0.07], [-0.05, -2.05, -0.46], [0, -0.28, -2.64]]}, {"site": "S3", "mean": -2.43, "tensor": [[-2.68, 0.21, 0.46], [0.25, -2.51, -0.1], [0.45, -0.17, -2.11]]}]}, "ground_state": {"method": "r²SCAN", "program": "our DFT code", "energy_above_hull_meV_per_atom": 32, "magnetic_order_without_4f_moments": "antiferromagnetic"}, "notes_on_the_results": {"notes": ["Where the gap without exact exchange is narrow or closed, as it is here, HSE06's electronic permittivity can be far off.", "The remaining notes are on the crystal's structure and ground state.", "Without a U, the gap in r²SCAN of a compound with moments on an open d shell can be several times too narrow."]}, "run_times": {"this_property": ["Our DFT code, HSE06 single point (24 atoms, 36 k-points, spin-polarised): 14 min on 16 vCPUs (AMD EPYC).", "Our DFT code, HSE06 DFPT permittivity and Born charges with their ground state (24 atoms, 36 k-points, spin-polarised): 5.1 h on 32 vCPUs (AMD EPYC).", "Together these used 167 vCPU-hours."]}}